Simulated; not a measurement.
{"formula": "CsMn(SeO4)2", "space_group": "C2/m", "property": "magnetic ordering temperature, exchange couplings and magnons", "method": {"name": "r²SCAN fit to collinear orders' energies, with a classical Monte Carlo", "program": "The DFT code and UppASD 6.0.2", "known_error": "On insulators in our tests, it came within a quarter of the measured ordering temperature for 8 of 17, and was mostly too high."}, "notes": ["These values belong to the calculated collinear order, which may well not be the real one, and another order would have others.", "The couplings are from the energies of collinear orders, with the relaxed crystal held. 10 runs were made, in cells of up to 24 atoms. The k-meshes have 48 to 54 points.", "The model leaves out anisotropy, which can hold a collinear order against a small gain.", "The Curie–Weiss temperature is much rougher than an ordering temperature, and can have the wrong sign where couplings compete.", "A coupling's neighbours are the number of such pairs that an atom of its first site has, on average.", "With the same couplings, quantum spins S would have mean-field and Curie–Weiss temperatures (S + 1)/S times as large as these classical ones.", "For Cr, Mn, Fe and Ni, r²SCAN's couplings are about 1.2 to 2.2 times too strong (judging by Alaei et al., arXiv:2504.15764). Classical spins order too low, which partly hides that in the temperature.", "The remaining notes are on the crystal's structure and ground state.", "r²SCAN can choose the wrong magnetic order, or give one to a crystal that really has none."], "caution": "Some of these results are doubtful; see the notes after them.", "structure": {"cell": {"a": 8.845, "b": 5.344, "c": 8.699, "beta": 93.29}, "sites": [["Cs", "2a", 0, 0, 0], ["Mn", "2c", 0, 0, 0.5], ["Se", "4i", 0.3721, 0, 0.6752], ["O", "4i", 0.2402, 0, 0.5377], ["O", "4i", 0.3186, 0, 0.8499], ["O", "8j", 0.014, 0.2502, 0.3401]], "relaxed_in": "r²SCAN", "starting_structure": "a calculated one, made by putting other elements into a structure from the Materials Project or the Crystallography Open Database and relaxing it with the learned potential PET-OMat"}, "values": {"neel_temperature_K": null, "mean_field_temperature_K": null, "curie_weiss_temperature_K": -82, "model_keeps_the_order": false, "magnon_bandwidth_meV": null, "mean_spins_with_what_they_induce_μB": {"Mn": 4.0}, "chief_couplings": [{"pair": "Mn–Mn", "distance_Å": 5.17, "neighbours": 4, "spins": "opposed", "J_meV": -3.61}, {"pair": "Mn–Mn", "distance_Å": 5.34, "neighbours": 2, "spins": "parallel", "J_meV": -3.4}, {"pair": "Mn–Mn", "distance_Å": 8.7, "neighbours": 2, "spins": "opposed", "J_meV": -0.01}]}, "ground_state": {"method": "r²SCAN", "program": "dft", "energy_above_hull_meV_per_atom": 30, "magnetic_order": "antiferromagnetic"}, "notes_on_the_results": {"notes": ["They are fitted to E = −Σ J e·e over pairs of unit vectors, so a positive J favours parallel spins. There are 3 couplings, out to 8.7 Å, which take in those of longer bonds. The fit misses the energies by 0.00 meV per spin, where those energies span 14 meV per spin.", "All of one atom's couplings add up to: Mn +7.67 meV. In such a sum each counts as positive where it favours this order. In the model, parallel spins lie 14 meV per spin above this order, with the structure held.", "Cooled in UppASD, the model ends in a spiral or canted state, 1.5 meV per spin below this order. That gain is 27.9% of the cooled state's energy. In that state the Mn–Mn pairs at 5.17 Å that are opposed in this order have a mean cosine of −0.50, and the Mn–Mn pairs at 5.34 Å that are parallel in this order have a mean cosine of −0.50.", "In a classical Monte Carlo (UppASD) the cooled state orders at 13 K, against 41 K in mean field. Since that state isn't the collinear order that was calculated, neither of its temperatures is given as a value. In one direction its order has next to no stiffness, since its layers or chains are hardly coupled or since couplings cancel, and a lone layer or chain of such spins never quite orders. So the Monte Carlo's figure is only an estimate: the temperature at which the order spreads across the finite sample that was simulated, or across one of its layers. Whether and where the real crystal orders would depend on its anisotropy and on quantum fluctuations, which are left out.", "The remaining notes are on the crystal's structure and ground state.", "In rougher runs, whose k-points may differ, another magnetic order lies only 0.4 meV per Mn above the one that is given, and has a gap in r²SCAN that is about 0.3 eV wider.", "Without a U, the gap in r²SCAN of a compound with moments on an open d shell can be several times too narrow."]}, "run_times": {"this_property": ["r²SCAN single point, 10 runs (24 atoms, spin-polarised): from 14 s to 43 s (both of those: 54 k-points) on 16 vCPUs (Intel Xeon), summing to 3.8 min.", "UppASD, classical Heisenberg Monte Carlo temperature scan with the model's ground state (2 spins and 8 couplings per cell, supercells of some thousands of spins): 32 s on 16 vCPUs (Intel Xeon).", "Together these used 69 vCPU-minutes."]}}